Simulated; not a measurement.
{"series": "the step X–H + H in a bond of the channel → bare X + H₂, in a cell of charge +1 (X is the site's own atom), at the dangling bonds in a stack of SiO₂ on strained Si₀.₇₅Ge₀.₂₅(001)", "what_changes": "the site", "about": "These values are gathered from the members' own records, and the series may have further members that aren't given here. A pair of members is compared in the methods that have both. The methods disagree on it if two put it in opposite orders, each by more than any stated margin, and it's otherwise too close to tell if one is within that margin. Signs are counted likewise. A percentage is null where the mean size is within the margin. Agreement between methods doesn't show that they're right.", "quantities": [{"quantity": "the barrier from the start, in eV", "methods_and_checks": ["Plane-wave PAW DFT, with waves that fade out about a cutoff of 510 eV and end at 561, the one k-point (¼, ¼, ¼) and 0.01 eV of Gaussian smearing. A learned potential proposed each route, and r²SCAN and HSE06 each relaxed its ends and its elastic band, unless a member's note says otherwise. The other hybrids are single points on HSE06's path, and the other functionals on r²SCAN's. Each member has its own lowest route, so the partner atoms can differ, as well as what the series changes. A route has a start and an end. Each is this route's own local minimum, with the reactants or the products side by side, and their lowest form can lie well under it. A site alone was relaxed once from the clean stack's structure, with no search for lower forms. Against 10 measured activation energies of H₂'s reaction with dangling bonds and of the H's loss, with zero-point terms, HSE06 was 0.35 eV off on average (16% of their size). That missed our marks, but beat predicting no change between like cases. The others' mean misses were: HISS 0.36 eV (17%), r²SCAN 0.39 eV (18%). At the Si and Ge of a channel, its barriers counted from H₂ in the gas were on average 0.33 eV too low (21%), and its energies to free an H atom 0.48 eV too high (18%). Some of the measured barriers count from H₂ dissolved in the oxide, which could move that first error by 0.1 eV (6%) either way. Those are all in Si, SiGe, SiC or SiO₂, and no other material's, passivant's or step's energy was checked. On SiO₂ on strained Si₀.₇₅Ge₀.₂₅(001): The disorder of so small a cell leaves a built-in field of about 0.5 V/nm in the film, in HSE06, which shifts its levels with depth. The alloy's order has two planes of pure Si and two of half Ge in turn, which a trend with depth will follow. The three planes beside interface 2 have no Ge."], "members": [{"member": "a dangling bond on Si, backed by three Si, at H110, 0.8 Å into the Si₀.₇₅Ge₀.₂₅ from interface 2, strained Si₀.₇₅Ge₀.₂₅(001) under SiO₂", "note": "In HSE06 the end's H₂ is stretched, so it is bound to the site and not free. In r²SCAN another route's start, with the reactants placed otherwise, lies 0.53 eV under this one's, so the barrier from there is that much higher. The two paths differ in whether Si7–H210 changes, so some of the functionals' spread may come from that.", "HSE06": 0.85, "HISS": 1.0, "r²SCAN": 0.84}, {"member": "a dangling bond on Si, backed by two Si and one Ge (a centre of the Pb family), at H106, 0.9 Å into the Si₀.₇₅Ge₀.₂₅ from interface 1, strained Si₀.₇₅Ge₀.₂₅(001) under SiO₂", "note": "In r²SCAN another route's start, with the reactants placed otherwise, lies 0.32 eV under this one's, so the barrier from there is that much higher.", "HSE06": 0.9, "HISS": 1.03, "r²SCAN": 0.9}, {"member": "a dangling bond on Si, backed by two Si and one Ge (a model of the Pb1 centre), at H109, 1.0 Å into the Si₀.₇₅Ge₀.₂₅ from interface 1, strained Si₀.₇₅Ge₀.₂₅(001) under SiO₂", "note": "In HSE06 the end's H₂ is stretched, so it is bound to the site and not free. In r²SCAN the program warned that an end may lie above its minimum, which would make the barrier from it too low. In r²SCAN another route's start, with the reactants placed otherwise, lies 0.70 eV under this one's, so the barrier from there is that much higher. The two paths differ in whether Si102–H210 changes, so some of the functionals' spread may come from that.", "HSE06": 0.68, "HISS": 0.8, "r²SCAN": 0.69}, {"member": "a dangling bond on Si, backed by two Si and one O, at H111, 0.7 Å into the Si₀.₇₅Ge₀.₂₅ from interface 2, strained Si₀.₇₅Ge₀.₂₅(001) under SiO₂", "note": "In HSE06 and r²SCAN the end's H₂ is stretched, so it is bound to the site and not free.", "HSE06": 1.1, "HISS": 1.36, "r²SCAN": 0.99}], "agreement": {"margin": 0.05, "all methods": {"on_each_member's_sign": {"agree": 4, "disagree": 0}, "on_each_pair's_order": {"agree": 5, "disagree": 0, "too_close_to_tell": 1}}, "HISS against HSE06": {"on_each_member's_sign": {"agree": 4, "disagree": 0}, "on_each_pair's_order": {"agree": 5, "disagree": 0, "too_close_to_tell": 1}, "mean_difference": 0.165, "mean_absolute_difference_as_percent_of_the_mean_size": 18.7, "mean_absolute_difference_in_changes_between_members_as_percent_of_their_mean_size": 33.6}, "r²SCAN against HSE06": {"on_each_member's_sign": {"agree": 4, "disagree": 0}, "on_each_pair's_order": {"agree": 5, "disagree": 0, "too_close_to_tell": 1}, "mean_difference": -0.0275, "mean_absolute_difference_as_percent_of_the_mean_size": 3.7, "mean_absolute_difference_in_changes_between_members_as_percent_of_their_mean_size": 28.2}}}, {"quantity": "the reverse barrier, in eV", "methods_and_checks": ["Plane-wave PAW DFT, with waves that fade out about a cutoff of 510 eV and end at 561, the one k-point (¼, ¼, ¼) and 0.01 eV of Gaussian smearing. A learned potential proposed each route, and r²SCAN and HSE06 each relaxed its ends and its elastic band, unless a member's note says otherwise. The other hybrids are single points on HSE06's path, and the other functionals on r²SCAN's. Each member has its own lowest route, so the partner atoms can differ, as well as what the series changes. A route has a start and an end. Each is this route's own local minimum, with the reactants or the products side by side, and their lowest form can lie well under it. A site alone was relaxed once from the clean stack's structure, with no search for lower forms. Against 10 measured activation energies of H₂'s reaction with dangling bonds and of the H's loss, with zero-point terms, HSE06 was 0.35 eV off on average (16% of their size). That missed our marks, but beat predicting no change between like cases. The others' mean misses were: HISS 0.36 eV (17%), r²SCAN 0.39 eV (18%). At the Si and Ge of a channel, its barriers counted from H₂ in the gas were on average 0.33 eV too low (21%), and its energies to free an H atom 0.48 eV too high (18%). Some of the measured barriers count from H₂ dissolved in the oxide, which could move that first error by 0.1 eV (6%) either way. Those are all in Si, SiGe, SiC or SiO₂, and no other material's, passivant's or step's energy was checked. On SiO₂ on strained Si₀.₇₅Ge₀.₂₅(001): The disorder of so small a cell leaves a built-in field of about 0.5 V/nm in the film, in HSE06, which shifts its levels with depth. The alloy's order has two planes of pure Si and two of half Ge in turn, which a trend with depth will follow. The three planes beside interface 2 have no Ge."], "members": [{"member": "a dangling bond on Si, backed by three Si, at H110, 0.8 Å into the Si₀.₇₅Ge₀.₂₅ from interface 2, strained Si₀.₇₅Ge₀.₂₅(001) under SiO₂", "note": "In HSE06 the end's H₂ is stretched, so it is bound to the site and not free. In r²SCAN another route's start, with the reactants placed otherwise, lies 0.53 eV under this one's, so the barrier from there is that much higher. The two paths differ in whether Si7–H210 changes, so some of the functionals' spread may come from that.", "HSE06": 0.38, "HISS": 0.44, "r²SCAN": 0.34}, {"member": "a dangling bond on Si, backed by two Si and one Ge (a centre of the Pb family), at H106, 0.9 Å into the Si₀.₇₅Ge₀.₂₅ from interface 1, strained Si₀.₇₅Ge₀.₂₅(001) under SiO₂", "note": "In r²SCAN another route's start, with the reactants placed otherwise, lies 0.32 eV under this one's, so the barrier from there is that much higher.", "HSE06": 0.61, "HISS": 0.62, "r²SCAN": 0.78}, {"member": "a dangling bond on Si, backed by two Si and one Ge (a model of the Pb1 centre), at H109, 1.0 Å into the Si₀.₇₅Ge₀.₂₅ from interface 1, strained Si₀.₇₅Ge₀.₂₅(001) under SiO₂", "note": "In HSE06 the end's H₂ is stretched, so it is bound to the site and not free. In r²SCAN the program warned that an end may lie above its minimum, which would make the barrier from it too low. In r²SCAN another route's start, with the reactants placed otherwise, lies 0.70 eV under this one's, so the barrier from there is that much higher. The two paths differ in whether Si102–H210 changes, so some of the functionals' spread may come from that.", "HSE06": 0.5, "HISS": 0.56, "r²SCAN": 0.53}, {"member": "a dangling bond on Si, backed by two Si and one O, at H111, 0.7 Å into the Si₀.₇₅Ge₀.₂₅ from interface 2, strained Si₀.₇₅Ge₀.₂₅(001) under SiO₂", "note": "In HSE06 and r²SCAN the end's H₂ is stretched, so it is bound to the site and not free.", "HSE06": 0.73, "HISS": 0.91, "r²SCAN": 0.57}], "agreement": {"margin": 0.05, "all methods": {"on_each_member's_sign": {"agree": 4, "disagree": 0}, "on_each_pair's_order": {"agree": 4, "disagree": 1, "too_close_to_tell": 1}}, "HISS against HSE06": {"on_each_member's_sign": {"agree": 4, "disagree": 0}, "on_each_pair's_order": {"agree": 6, "disagree": 0}, "mean_difference": 0.0775, "mean_absolute_difference_as_percent_of_the_mean_size": 14.0, "mean_absolute_difference_in_changes_between_members_as_percent_of_their_mean_size": 44.0}, "r²SCAN against HSE06": {"on_each_member's_sign": {"agree": 4, "disagree": 0}, "on_each_pair's_order": {"agree": 4, "disagree": 1, "too_close_to_tell": 1}, "mean_difference": 0.0, "mean_absolute_difference_as_percent_of_the_mean_size": 18.0, "mean_absolute_difference_in_changes_between_members_as_percent_of_their_mean_size": 91.4}}}, {"quantity": "the reaction energy, in eV", "methods_and_checks": ["Plane-wave PAW DFT, with waves that fade out about a cutoff of 510 eV and end at 561, the one k-point (¼, ¼, ¼) and 0.01 eV of Gaussian smearing. A learned potential proposed each route, and r²SCAN and HSE06 each relaxed its ends and its elastic band, unless a member's note says otherwise. The other hybrids are single points on HSE06's path, and the other functionals on r²SCAN's. Each member has its own lowest route, so the partner atoms can differ, as well as what the series changes. A route has a start and an end. Each is this route's own local minimum, with the reactants or the products side by side, and their lowest form can lie well under it. A site alone was relaxed once from the clean stack's structure, with no search for lower forms. Against 10 measured activation energies of H₂'s reaction with dangling bonds and of the H's loss, with zero-point terms, HSE06 was 0.35 eV off on average (16% of their size). That missed our marks, but beat predicting no change between like cases. The others' mean misses were: HISS 0.36 eV (17%), r²SCAN 0.39 eV (18%). At the Si and Ge of a channel, its barriers counted from H₂ in the gas were on average 0.33 eV too low (21%), and its energies to free an H atom 0.48 eV too high (18%). Some of the measured barriers count from H₂ dissolved in the oxide, which could move that first error by 0.1 eV (6%) either way. Those are all in Si, SiGe, SiC or SiO₂, and no other material's, passivant's or step's energy was checked. On SiO₂ on strained Si₀.₇₅Ge₀.₂₅(001): The disorder of so small a cell leaves a built-in field of about 0.5 V/nm in the film, in HSE06, which shifts its levels with depth. The alloy's order has two planes of pure Si and two of half Ge in turn, which a trend with depth will follow. The three planes beside interface 2 have no Ge."], "members": [{"member": "a dangling bond on Si, backed by three Si, at H110, 0.8 Å into the Si₀.₇₅Ge₀.₂₅ from interface 2, strained Si₀.₇₅Ge₀.₂₅(001) under SiO₂", "note": "In HSE06 the end's H₂ is stretched, so it is bound to the site and not free. In r²SCAN another route's start, with the reactants placed otherwise, lies 0.53 eV under this one's, so the barrier from there is that much higher. The two paths differ in whether Si7–H210 changes, so some of the functionals' spread may come from that.", "HSE06": 0.47, "HISS": 0.56, "r²SCAN": 0.5}, {"member": "a dangling bond on Si, backed by two Si and one Ge (a centre of the Pb family), at H106, 0.9 Å into the Si₀.₇₅Ge₀.₂₅ from interface 1, strained Si₀.₇₅Ge₀.₂₅(001) under SiO₂", "note": "In r²SCAN another route's start, with the reactants placed otherwise, lies 0.32 eV under this one's, so the barrier from there is that much higher.", "HSE06": 0.29, "HISS": 0.41, "r²SCAN": 0.12}, {"member": "a dangling bond on Si, backed by two Si and one Ge (a model of the Pb1 centre), at H109, 1.0 Å into the Si₀.₇₅Ge₀.₂₅ from interface 1, strained Si₀.₇₅Ge₀.₂₅(001) under SiO₂", "note": "In HSE06 the end's H₂ is stretched, so it is bound to the site and not free. In r²SCAN the program warned that an end may lie above its minimum, which would make the barrier from it too low. In r²SCAN another route's start, with the reactants placed otherwise, lies 0.70 eV under this one's, so the barrier from there is that much higher. The two paths differ in whether Si102–H210 changes, so some of the functionals' spread may come from that.", "HSE06": 0.18, "HISS": 0.24, "r²SCAN": 0.16}, {"member": "a dangling bond on Si, backed by two Si and one O, at H111, 0.7 Å into the Si₀.₇₅Ge₀.₂₅ from interface 2, strained Si₀.₇₅Ge₀.₂₅(001) under SiO₂", "note": "In HSE06 and r²SCAN the end's H₂ is stretched, so it is bound to the site and not free.", "HSE06": 0.37, "HISS": 0.45, "r²SCAN": 0.43}], "agreement": {"margin": 0.05, "all methods": {"on_each_member's_sign": {"agree": 4, "disagree": 0}, "on_each_pair's_order": {"agree": 4, "disagree": 0, "too_close_to_tell": 2}}, "HISS against HSE06": {"on_each_member's_sign": {"agree": 4, "disagree": 0}, "on_each_pair's_order": {"agree": 5, "disagree": 0, "too_close_to_tell": 1}, "mean_difference": 0.0875, "mean_absolute_difference_as_percent_of_the_mean_size": 26.7, "mean_absolute_difference_in_changes_between_members_as_percent_of_their_mean_size": 20.0}, "r²SCAN against HSE06": {"on_each_member's_sign": {"agree": 4, "disagree": 0}, "on_each_pair's_order": {"agree": 5, "disagree": 0, "too_close_to_tell": 1}, "mean_difference": -0.025, "mean_absolute_difference_as_percent_of_the_mean_size": 21.4, "mean_absolute_difference_in_changes_between_members_as_percent_of_their_mean_size": 77.9}}}]}